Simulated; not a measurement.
{"formula": "Cu2CdSiSe4", "space_group": "Pmn2_1", "property": "orbital make-up of the electronic states", "method": {"name": "r²SCAN, with Löwdin's projections of the states", "program": "our DFT code", "known_error": "In our tests on 61 crystals, our DFT code and VASP agreed within 0.05 eV on a centre and 1 point on a share nine times in ten, but another choice of orbitals often changes a share by 10 to 60% of itself, and typically moves a centre by 0.1 eV, or by 0.3 for an early metal's d and 0.7 for a metal's p."}, "notes": ["Our DFT code projects the states on free atoms' orbitals, made orthogonal by Löwdin's method, and our own script averages over energy, so counts and shares are approximate.", "A shell's centre is the mean energy of the middle 80% of its filled states, over all its element's atoms, and its marks are the means around their 10% and 90% points. Its count includes its share of the bonds, so a formally empty shell has one too.", "In our tests against measurement (in arXiv:1505.05245 and arXiv:2007.11150), r²SCAN put the d states of Zn and Cd 1.6 to 3.2 eV too high.", "Energies are from the valence-band top, and states are counted down to −12 eV, or −17 for Cd 4d, Si 3p and Se 4p. A shell may have gaps between its marks, so its centre is a mean and needn't be a level. Weight in a distant band can pull a mark far out, and the centre too.", "The shares of the highest filled and the lowest empty state are means over any states that are degenerate with them. Those within 0.3 eV can differ, since a flatter band nearby can outweigh that state.", "These states are calculated without spin–orbit coupling, which would split Se 4p.", "The remaining notes are on the crystal's structure and ground state.", "r²SCAN puts Cu's and Ag's filled d levels too high, so such a compound's gap is typically 0.6 to 1.1 eV too narrow, and can close."], "caution": "Some of these results are doubtful; see the notes after them.", "structure": {"cell": {"a": 8.015, "b": 6.81, "c": 6.569}, "sites": [["Cu", "4b", 0.2522, 0.1757, 0], ["Cd", "2a", 0, 0.6513, 0.0053], ["Si", "2a", 0, 0.3217, 0.5074], ["Se", "2a", 0, 0.2924, 0.1577], ["Se", "2a", 0, 0.6473, 0.6004], ["Se", "4b", 0.2277, 0.1571, 0.635]], "relaxed_in": "r²SCAN", "starting_structure": "a calculated one from the Materials Project"}, "values": {"filled_shells": {"Cu 3d": {"electrons_per_atom": 9.8, "centre_eV": -1.76, "lower_mark_eV": -3.5, "upper_mark_eV": -0.7}, "Cd 4d": {"electrons_per_atom": 10.0, "centre_eV": -9.07, "lower_mark_eV": -9.3, "upper_mark_eV": -8.8}, "Si 3p": {"electrons_per_atom": 2.3, "centre_eV": null, "lower_mark_eV": null, "upper_mark_eV": -2.5}, "Se 4p": {"electrons_per_atom": 4.8, "centre_eV": -3.77, "lower_mark_eV": -6.3, "upper_mark_eV": -0.9}}, "shares_within_0.3_eV_of_the_valence_band_top_percent": {"Cu 3d": 48, "Se 4p": 47, "Si 3p": 1, "the rest": 4}, "shares_within_0.3_eV_of_the_conduction_band_bottom_percent": {"Se 4p": 18, "Cu 3d": 3, "Si 3p": 1, "the rest": 78}, "shares_of_the_highest_filled_state_percent": {"Se 4p": 51, "Cu 3d": 46, "the rest": 2}, "shares_of_the_lowest_empty_state_percent": {"Se 4p": 11, "Cu 3d": 1, "Si 3p": 1, "the rest": 87}}, "ground_state": {"method": "r²SCAN", "program": "our DFT code", "energy_above_hull_meV_per_atom": 0, "magnetic_order": "none"}, "notes_on_the_results": {"notes": ["Part of Si 3p lies far down, among the s bands, which pull its lower mark down to −14.0 eV, and can pull its centre too, which comes out at −6.86 eV, so neither is given as a value.", "At the conduction-band bottom the band is so light that few k-points lie near it, so the shares within 0.3 eV of it may be off by 10 points.", "The rest of the states lies in shells that aren't named, such as most elements' outer s, or in no orbital, as between the atoms. At the conduction-band bottom it is so large that the named shells are a poor description. Most metals' empty p shells aren't projected on, so their neighbours' counts and shares take in part of that weight."]}, "run_times": {"this_property": ["Our DFT code, r²SCAN single point with density of states (16 atoms, 100 k-points, 504-point k-mesh for the density of states): 2.1 min on 16 vCPUs (AMD EPYC)."]}}